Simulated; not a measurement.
{"material": "amorphous In₆₃Sn₃₇ oxide", "nominal_atomic_percent": {"In": 23.46, "O": 62.76, "Sn": 13.78}, "how_its_cells_were_made": "The learned potential PET-MAD-S 1.6 cooled 6 melts of about 102 atoms (starting temperature 3400 to 4000 K) at 75 to 89 K/ps, with its pressure corrected to DFT's, to 45% of their starting temperature, and then to 300 K in a few ps. VASP, in r²SCAN+rVV10 without spin, then relaxed each glass's atoms and volume at 0 K. Springs kept the hot anions from pairing. So fast a quench leaves more disorder than a real glass has, and the composition may really crystallise or unmix.", "cell": "Number 1 of 6. One cell's values scatter about the glass's.", "atoms_in_the_cell": {"In": 24, "O": 64, "Sn": 14}, "structure": {"method": "A learned potential's quench, last relaxed in r²SCAN+rVV10 by our DFT code.", "cubic_cell_side_angstrom": 10.932, "positions_angstrom": {"In": [[6.69, 2.78, 8.91], [7.55, 10.23, 10.53], [5.03, 4.79, 0.85], [8.97, 9.84, 3.7], [3.82, 9.59, 1.19], [10.85, 9.61, 6.36], [1.91, 1.7, 8.05], [1.04, 4.11, 2.87], [9.61, 3.9, 7.11], [2.58, 2.2, 0.3], [7.66, 8.29, 7.22], [5.03, 10.87, 8.7], [2.11, 6.14, 0.13], [1.46, 5.12, 5.76], [0.51, 10.17, 0.44], [3.93, 6.26, 3.56], [0.84, 7.84, 3.25], [5.93, 1.49, 1.32], [10.57, 4.12, 10.47], [6.32, 5.09, 5.79], [3.59, 2.61, 4.79], [7.32, 2.39, 4.37], [10.61, 1.63, 5.17], [9.43, 6.39, 4.95]], "O": [[10.24, 9.04, 1.96], [3.25, 7.89, 10.72], [1.03, 1.19, 9.99], [8.7, 10.12, 5.93], [0.24, 0.79, 1.82], [0.11, 0.67, 7.3], [4.0, 5.54, 9.81], [10.24, 8.33, 4.66], [3.08, 10.85, 8.02], [9.24, 7.01, 9.85], [4.07, 8.29, 8.2], [0.3, 5.79, 4.0], [0.78, 5.62, 9.52], [4.83, 6.43, 5.41], [8.31, 4.38, 8.58], [5.43, 9.41, 10.39], [2.76, 3.16, 6.71], [9.64, 10.46, 10.17], [4.78, 9.19, 5.8], [9.11, 1.06, 3.71], [2.77, 4.51, 4.16], [5.81, 1.46, 7.46], [8.15, 4.53, 4.56], [7.39, 2.85, 2.28], [0.53, 10.7, 4.65], [0.71, 8.44, 9.87], [8.28, 1.39, 8.51], [6.62, 7.0, 8.66], [10.58, 5.9, 6.87], [9.93, 3.56, 2.49], [0.49, 6.68, 1.4], [2.01, 9.38, 2.42], [1.37, 3.91, 0.77], [9.69, 8.47, 7.65], [5.64, 4.31, 7.65], [6.08, 1.06, 10.21], [4.74, 8.12, 2.66], [7.71, 6.66, 6.04], [4.43, 2.9, 1.25], [1.51, 2.23, 3.87], [2.77, 5.91, 7.2], [6.53, 0.53, 4.94], [9.44, 2.41, 10.83], [0.04, 3.56, 5.64], [5.53, 3.39, 4.76], [3.03, 0.79, 1.68], [3.27, 2.81, 9.31], [7.87, 0.41, 1.37], [8.65, 6.73, 2.76], [7.08, 8.94, 3.71], [3.6, 0.5, 4.39], [10.88, 3.08, 8.57], [6.13, 6.62, 0.33], [6.95, 9.96, 8.16], [6.55, 4.1, 10.5], [5.38, 10.62, 2.22], [3.34, 5.65, 1.71], [8.87, 5.27, 0.61], [2.54, 10.31, 10.63], [1.55, 8.42, 7.27], [7.85, 8.45, 0.82], [2.4, 7.37, 4.66], [8.56, 2.23, 6.08], [6.24, 5.59, 2.66]], "Sn": [[8.18, 4.72, 2.51], [3.51, 7.72, 6.31], [10.1, 1.24, 9.21], [7.61, 5.72, 9.89], [5.0, 7.47, 9.79], [1.86, 0.35, 3.2], [2.39, 9.17, 9.03], [9.35, 1.7, 1.78], [5.28, 10.11, 4.14], [3.73, 4.38, 8.14], [7.51, 0.56, 6.8], [9.59, 7.38, 0.94], [6.66, 7.61, 2.24], [10.83, 7.13, 8.51]]}}, "density": {"method": "The volume that VASP's r²SCAN+rVV10 gave after the learned potential's quench.", "known_error": "It was 4% from the measured density (root mean square) in 45 oxide glasses and dense films.", "g_per_cm3": 6.92}, "thermal_conductivity": {"method": "Calculated by the harmonic theory of Allen and Feldman, in r²SCAN+rVV10 without spin, by our plane-wave PAW DFT code. That relaxed the cell's atoms again at its volume, to 0.003 eV/Å, and found its force constants by perturbation theory, at 500 eV and Γ. They were interpolated to 4×4×4 wavevectors, with the long-ranged forces of the Born charges. A mode's diffusivity sums its couplings to the others by the heat flux, and we gave that sum's delta function a Gaussian's standard deviation of 1 meV, which is four spacings of the lower half of the modes. The modes have Bose–Einstein statistics, and the structure is frozen at every temperature. Anharmonicity, the long free paths of sound waves, any electrons' heat and a film's interfaces are left out.", "known_error": "It usually reads low, and it failed its check on films. For about 55 bulk oxide glasses at room temperature, it gave a median 0.8 of the measured value, and 0.65 to 1.1 for eight in ten. About a quarter of those were measured as diffusivities, which we multiplied by our own heat capacities. For 19 oxide and nitride films the median was 0.8 too, but that range was 0.5 to 1.6, and it predicted the changes between one laboratory's films no better than assuming none. In–Zn and In–Ga–Zn oxides read 0.45 to 0.75, and no oxide of Hf or Zr could be checked. Other temperatures are nearly unchecked, and the cold values can be much lower still, as Si₃N₄'s was at 100 K.", "at_300_k_w_per_m_k": 0.853, "along_x_y_and_z_at_300_k_w_per_m_k": [0.856, 0.887, 0.817], "by_temperature_w_per_m_k": {"100 K": 0.469, "150 K": 0.623, "200 K": 0.729, "250 K": 0.803, "300 K": 0.853, "400 K": 0.914, "500 K": 0.947, "600 K": 0.967}}, "dielectric_response": {"method": "Perturbation theory in r²SCAN+rVV10 by our DFT code, on a shifted 2×2×2 mesh, with the ions' part from the harmonic modes at Γ. One soft mode can dominate that part in a cell.", "known_error": "These weren't themselves checked against measurements. In 356 oxide cells both constants were a median 2% above those of a method in VASP, whose static constant erred by about 25% against measured oxides. That one was 1.6 to 1.8 times too high for five of nine films with much La or Zr, and only 0.4 to 0.6 of the four highest measured constants, those of Nb₂O₅, SrTa₂O₆, LaLuO₃ and a bismuth borate.", "electronic_dielectric_constant": 4.51, "static_dielectric_constant": 16.3, "mean_born_charges_e": {"In": 3.36, "O": -2.14, "Sn": 4.02}}, "run_times": ["r²SCAN+rVV10 relaxation, perturbation theory with a field and Allen–Feldman sums in our DFT code (102 atoms): 849 s on 16 vCPUs (AMD EPYC)."]}